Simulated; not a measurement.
{"step": "Al(CH3)2Cl2* + Rh(PF3)2* → Rh(CH3)(PF3)2* + Al(CH3)Cl2*", "face": "RhAl(110)", "about": "Part of a network of reactions for the thermal atomic layer deposition of RhAl on itself. The slab was cut from the crystal at rev-vdW-DF2's lattice (a = 2.990 Å), and is 6.4 Å thick, with its lowest 50% of atoms held and Al and Rh outermost. In rev-vdW-DF2 it had the lowest surface energy of 8 endings of 5 low-index faces that aren't polar, each in its smallest cell, at chemical potentials midway between those of the film's equilibria with its two neighbouring solids. In rev-vdW-DF2's tests of this slab with Cl, CO and an adatom, a finer k-mesh than the energies' moved an energy of adsorption by up to 0.04 eV (2.3%), a wider cell (where the site was the same) by 0.009 eV (0.5%), and more held layers by 0.06 eV (3.7%), where the percentages are of those energies' mean size.", "method": "Plane-wave PAW DFT in our DFT code. rev-vdW-DF2 made the structures and vibrations, from starts that learned potentials proposed, and r²SCAN+rVV10, optB88-vdW and RPBE are single points on those structures. optB88-vdW is close kin to rev-vdW-DF2, so their agreement shows little, and RPBE has no dispersion, so it binds large fragments too weakly. A star marks what is adsorbed. Each fragment is alone in its cell on a clean face, where a film that grows is crowded and rough. Energies are electronic, with no zero-point energy unless they say so. The slab is Al56Rh56, with its lowest 56 atoms held, in a cell of 1.77 nm² by 25 Å, with a dipole correction. Its k-mesh is 2×2 shifted for structures and 2×2 shifted for energies, which are extrapolated from a Gaussian smearing of 0.2 eV. Each energy had a search for lower electronic states. rev-vdW-DF2's also tested for a magnet, and the other methods have spin only where it found one. Wavenumbers are with the slab held still, so by the reduced mass the stretch of a bond to one of its atoms is too low, by up to about half where that atom is much the lighter. Reactants and products are each at their lowest found, and apart, from runs that aren't among those timed here. Atoms count as bonded within 1.22 times the sum of their covalent radii plus 0.1 Å, and hollows of different stacking aren't told apart.", "search": "The learned potential PET-MAD began 18 scans and 40 guesses with the bonds half made, and refined the lowest, which it also tried at 24 other places. Another learned potential climbed from 32 copies of the lowest tops. DFT tried 3 of the lowest paths, and a lower one may exist. Moves between sites and conformers are taken to be faster than the step. One calculator jumped between all these structures, which is the likely cause of any warning on its trajectory's energy.", "known_errors": ["Against 15 barriers of small molecules on Ru, Rh, Ir and NiAl, derived from measurements (three are those of functionals that match molecular beams, one of them RPBE), the mean absolute error was 0.41 eV (46% of the mean size) in rev-vdW-DF2, 0.50 (55%) in r²SCAN+rVV10, 0.35 (39%) in optB88-vdW and 0.16 (18%) in RPBE. On average rev-vdW-DF2 put the 7 from the gas 0.56 eV (77%) too low, the 5 splittings on the surface 0.29 eV (31%) too low and the 3 recombinations 0.28 eV (22%) too high. In rev-vdW-DF2, 29 differences between them of over 0.2 eV (0.87 on average) were 58% off, and 86% had the right sign. So rev-vdW-DF2 missed our pass mark (0.2 eV and 25%, with differences under 50% off and 85% right in sign). RPBE met it. Trends between faces are barely tested. No measured case had a halogen, a precursor or a large ligand, or was on Mo or a silicide.", "In all 26 whole reactions that were checked against tabulated enthalpies (of metal halides, carbonyls and RuO₄), all four methods put the way from the gaseous precursor to the film too far uphill, by a mean 1.6 to 1.9 eV a molecule (47% to 57% of the mean size). Their spread doesn't show this error, and how it's shared among the steps is unknown.", "A random 162 steps were searched again on PET-MAD alone, about three times as hard and from another seed. In rev-vdW-DF2 its top was over 0.1 eV lower (about 14% of a typical barrier) in 24, and that much higher in 11. Only 10 of the lower ones were converged saddles that lead to the products, and those were at most 0.5 eV lower.", "As a test of the program alone, VASP made r²SCAN+rVV10 single points on the same structures for 1099 steps of smaller fragments without spin. Its barriers differed from our DFT code's by a mean 0.004 eV (0.6% of their mean size), and by at most 0.03."], "outcome": "The top is a saddle that was converged on DFT's forces, with a negative curvature along its mode. DFT relaxations from its two sides gave the structures before and after it. Those could stop at 0.05 eV/Å, so either may be a shelf and no true minimum.", "top_above_the_reactants_eV": {"rev-vdW-DF2": 1.48, "r²SCAN+rVV10": 1.56, "optB88-vdW": 1.48, "RPBE": 1.59, "range": "0.11 eV, 7% of their mean size (0.08 eV without RPBE)"}, "reaction_energy_eV": {"rev-vdW-DF2": 0.08, "r²SCAN+rVV10": 0.04, "optB88-vdW": 0.19, "RPBE": 0.33, "range": "0.29 eV, 181% of their mean size (0.15 eV without RPBE)", "signs": "agree"}, "rates": {"about": "By transition-state theory, at kT/h over the highest in free energy of the top and the two sides, with no tunnelling, diffusion or count of equivalent paths. Where two fragments meet, a constant is per site, and is to be multiplied by both coverages. The adsorbate's atoms vibrate harmonically on a rigid slab, with imaginary modes and those under 50 cm⁻¹ raised to that, which understates the entropy of what is loosely bound.", "°C": [200, 300, 400], "forward": {"rev-vdW-DF2_zero_point_change_to_the_top_eV": 0.0, "rev-vdW-DF2_prefactor_over_the_top_at_300_°C_per_s": "2.6e+12", "log10_rate_constant_per_s": {"rev-vdW-DF2": [-3.4, -0.6, 1.3], "r²SCAN+rVV10": [-4.3, -1.3, 0.7], "optB88-vdW": [-3.4, -0.6, 1.3], "RPBE": [-4.5, -1.6, 0.5], "range": [1.1, 1.0, 0.8], "range_without_RPBE": [0.9, 0.7, 0.6]}}, "backward": {"rev-vdW-DF2_zero_point_change_to_the_top_eV": -0.02, "rev-vdW-DF2_prefactor_over_the_top_at_300_°C_per_s": "7.2e+12", "log10_rate_constant_per_s": {"rev-vdW-DF2": [-1.9, 0.7, 2.5], "r²SCAN+rVV10": [-3.2, -0.4, 1.6], "optB88-vdW": [-0.7, 1.7, 3.4], "RPBE": [-0.4, 1.9, 3.6], "range": [2.8, 2.3, 2.0], "range_without_RPBE": [2.5, 2.1, 1.8]}}}, "in_rev-vdW-DF2": {"apart": {"Al(CH3)2Cl2*": "Cl to 1 Rh (×2)", "Rh(PF3)2*": "Rh to 2 Al and 2 Rh", "Al(CH3)Cl2*": "Al to 1 Al and 1 Rh; Cl to 1 Rh; Cl to 1 Al and 1 Rh", "Rh(CH3)(PF3)2*": "Rh to 2 Al and 2 Rh"}, "along_the_path": {"before": {"eV_against_the_top_on_the_structures_mesh": -1.35, "parting_Al1–C2_Å": 1.96, "forming_C2–Rh12_Å": 4.94, "bonded": "Cl to 1 Rh (×2); Rh to 2 Al and 2 Rh"}, "top": {"eV_against_the_top_on_the_structures_mesh": 0.0, "parting_Al1–C2_Å": 3.42, "forming_C2–Rh12_Å": 2.2, "bonded": "Cl to 1 Rh (×2); Rh to 2 Al and 2 Rh"}, "after": {"eV_against_the_top_on_the_structures_mesh": -1.02, "parting_Al1–C2_Å": 5.49, "forming_C2–Rh12_Å": 2.19, "bonded": "Al to 1 Al and 2 Rh; Cl to 1 Rh (×2); Rh to 2 Al and 2 Rh"}}, "at_the_top": {"bonds_to_the_slab_Å": {"Cl10–Rh(s)": [2.76], "Cl11–Rh(s)": [2.77], "Rh12–Al(s)": [2.48, 2.5], "Rh12–Rh(s)": [2.88, 3.06]}, "own_bonds_Å": {"Al1–C6": 1.93, "Al1–Cl10": 2.15, "Al1–Cl11": 2.14, "C2–Rh12": 2.2, "Rh12–P14": 2.21, "F13–P14": 1.59, "P14–F15": 1.59, "P14–F16": 1.59, "Rh12–P18": 2.19, "F17–P18": 1.6, "P18–F19": 1.59, "P18–F20": 1.59}, "bader_charge_e": -1.06, "bader_charges_e": {"Al1": 2.25, "C2": -0.18, "C6": -0.75, "Cl10": -0.78, "Cl11": -0.78, "Rh12": -0.73, "F13": -0.79, "P14": 2.35, "F15": -0.81, "F16": -0.81, "F17": -0.82, "P18": 2.36, "F19": -0.81, "F20": -0.79}, "work_function_eV": {"clean": 5.02, "with_it": 4.78}, "d_band_centre_of_the_bonded_atoms_when_clean_eV": -1.62, "largest_move_of_a_slab_atom_Å": 0.13, "wavenumbers_cm-1": "35i 20 31 34 35 37 44 48 55 59 66 71 80 89 117 118 122 138 147 151 163 175 178 196 207 214 250 275 328 337 351 359 367 419 473 474 487 661 678 696 730 735 755 768 774 784 794 807 1081 1186 1378 1392 1398 1403 2877 2946 2988 3025 3037 3046", "structure_Å": "Al1 0.00 0.00 3.53; C2 -2.31 2.47 2.98; H3 -1.41 3.03 2.70; H4 -2.20 1.41 2.68; H5 -2.49 2.54 4.06; C6 -0.42 0.60 5.31; H7 -1.48 0.46 5.53; H8 0.17 0.01 6.04; H9 -0.16 1.66 5.44; Cl10 1.90 0.43 2.61; Cl11 -0.90 -1.72 2.63; Rh12 -4.06 3.28 1.91; F13 -5.08 2.07 4.70; P14 -5.26 1.88 3.13; F15 -4.95 0.32 3.12; F16 -6.85 1.78 3.15; F17 -3.36 6.45 2.80; P18 -4.20 5.12 3.07; F19 -5.59 5.83 3.34; F20 -3.78 4.98 4.60; Rh(s) 1.99 -0.02 -0.11; Rh(s) -0.46 -1.77 -0.11; Al(s) -5.40 2.53 -0.04; Al(s) -2.82 4.31 0.00; Rh(s) -5.35 5.15 -0.13; Rh(s) -2.89 1.66 -0.17"}}, "notes": ["Whatever has over nine atoms other than H is in a wider cell than the rest. Each energy is taken against its own cell's clean slab."], "run_times": ["a search for a fragment's poses with the learned potential PET-MAD (123 atoms): 936 s on 16 vCPUs (AMD EPYC).", "a search for a step's saddles with the learned potential PET-MAD (132 atoms): 2,753 s on 16 vCPUs (Intel Xeon).", "rev-vdW-DF2 search for a saddle and its ends in our DFT code, with the learned potential PET-MAD choosing the steps, 2 runs (132 atoms): 1,347 to 2,377 s each on 16 vCPUs (AMD EPYC).", "rev-vdW-DF2 relaxation of a slab in our DFT code (112 atoms): 67 s on 16 vCPUs (AMD EPYC).", "rev-vdW-DF2 single point on a slab in our DFT code, with a search for lower electronic states, 3 runs (112 to 132 atoms): 44 to 496 s each on 16 vCPUs (AMD EPYC, Intel Xeon).", "r²SCAN+rVV10 single point on a slab in our DFT code, with a search for lower electronic states, 2 runs (112 to 132 atoms): 193 to 207 s each on 16 vCPUs (AMD EPYC).", "optB88-vdW single point on a slab in our DFT code, with a search for lower electronic states, 2 runs (112 to 132 atoms): 58 to 116 s each on 16 vCPUs (AMD EPYC, Intel Xeon).", "RPBE single point on a slab in our DFT code, with a search for lower electronic states, 2 runs (112 to 132 atoms): 45 to 172 s each on 16 vCPUs (AMD EPYC, Intel Xeon).", "searches for saddles and their ends with a learned potential, and not DFT (132 atoms): 55 s on one shared H100.", "rev-vdW-DF2 force constants of an adsorbate by finite differences in our DFT code, 4 runs (132 atoms): 994 to 4,412 s each on 16 vCPUs (AMD EPYC, Intel Xeon)."]}